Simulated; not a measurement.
{"series": "A radical breaks one of a surface atom's bonds (the etchant: Cl; the atom's end groups: F₃; the atom's bonds to the solid: 1; the atom that the radical attacks: the reacting one; the earlier steps: 2 × F₂; the kind of bond: one to the solid)", "what_changes": "the surface and its site", "about": "These values are gathered from the members' own records, and the series may have further members that aren't given here. A pair of members is compared in the methods that have both. The methods disagree on it if two put it in opposite orders, each by more than any stated margin, and it's otherwise too close to tell if one is within that margin. Signs are counted likewise. A percentage is null where the mean size is within the margin. Agreement between methods doesn't show that they're right.", "quantities": [{"quantity": "the barrier from the lowest earlier minimum on the surface to the saddle, in eV", "methods_and_checks": [{"for": ["Ge(100)-(2×1), with one F on each dimer atom; site 1; (*Ge)GeF₃; bond to *Ge (a back bond)", "Ge(111), with one F on each top Ge atom; site 1; (*Ge)GeF₃; bond to *Ge (a back bond)"], "about": "Plane-wave PAW DFT on slabs in the DFT code, with no zero-point terms. A learned potential proposed the structures, r²SCAN+rVV10 converged them, and any other method is a single point on those. For five abstractions of H from silanes and germane by H or Br atoms in the gas, whose measured activation energies are 0.03 to 0.22 eV, r²SCAN+rVV10 and HSE06-D3(BJ) gave no barrier, and CCSD(T) on r²SCAN+rVV10's paths was 67% too low, so all missed our mark. The highest step of one atom's removal didn't predict the measured activation energies of eight whole etches of Si and SiO₂, and missed our mark. Three of those, all by halogens or their atoms, had a stage for which no path to a stable product was found, and the other five were off by 0.8 eV on average (about 80%). RPBE has no dispersion term, so can put a state that dispersion binds, as it does a large adsorbed molecule, far too high. The methods' agreement is therefore also counted without it."}, {"for": ["Ge(110), with one F on each top Ge atom; site 1; (*Ge)GeF₃; bond to *Ge (a back bond)", "Si(100)-(2×1), with one F on each dimer atom; site 1; (*Si)SiF₃; bond to *Si (a back bond)", "Si(110), with one F on each top Si atom; site 1; (*Si)SiF₃; bond to *Si (a back bond)", "Si(111), with one F on each top Si atom; site 1; (*Si)SiF₃; bond to *Si (a back bond)"], "about": "Plane-wave PAW DFT on slabs in the DFT code, with no zero-point terms. A learned potential proposed the structures, r²SCAN+rVV10 converged them, and any other method is a single point on those. For five abstractions of H from silanes and germane by H or Br atoms in the gas, whose measured activation energies are 0.03 to 0.22 eV, r²SCAN+rVV10 and HSE06-D3(BJ) gave no barrier, and CCSD(T) on r²SCAN+rVV10's paths was 67% too low, so all missed our mark. The highest step of one atom's removal didn't predict the measured activation energies of eight whole etches of Si and SiO₂, and missed our mark. Three of those, all by halogens or their atoms, had a stage for which no path to a stable product was found, and the other five were off by 0.8 eV on average (about 80%). RPBE has no dispersion term, so can put a state that dispersion binds, as it does a large adsorbed molecule, far too high. The methods' agreement is therefore also counted without it. A value “on a cluster” is a hybrid's on the slab, corrected to the named method on a cluster that is cut from it, and so isn't independent of that hybrid's."}], "members": [{"member": "Ge(100)-(2×1), with one F on each dimer atom; site 1; (*Ge)GeF₃; bond to *Ge (a back bond)", "note": "No path was found. A search for the etchant's first reaction there has a record of its own. Earlier steps left its group in a pit, and the value includes the relief of any strain there. In r²SCAN+rVV10 a rough line to a product, with no converged saddle, rose by 0.25 eV."}, {"member": "Ge(110), with one F on each top Ge atom; site 1; (*Ge)GeF₃; bond to *Ge (a back bond)", "note": "Its own record lists a doubt. Earlier steps left its group in a pit, and the value includes the relief of any strain there. Its path was found by leading the etchant in along one line, and a free one may react elsewhere first.", "r²SCAN+rVV10": 0.19, "HSE06-D3(BJ)": 0.33, "rev-vdW-DF2": 0.06, "RPBE": 0.22, "ωB97M-V on a cluster": 0.33}, {"member": "Ge(111), with one F on each top Ge atom; site 1; (*Ge)GeF₃; bond to *Ge (a back bond)", "note": "No path was found. A search for the etchant's first reaction there has a record of its own. In the surface before the step F76 lies 2.4 Å under Ge46, where it may not get directly from the gas. Earlier steps left its group in a pit, and the value includes the relief of any strain there. In r²SCAN+rVV10 a rough line to a product, with no converged saddle, rose by 0.11 eV."}, {"member": "Si(100)-(2×1), with one F on each dimer atom; site 1; (*Si)SiF₃; bond to *Si (a back bond)", "note": "Its own record lists a doubt. Earlier steps left its group in a pit, and the value includes the relief of any strain there. Its path was found by leading the etchant in along one line, and a free one may react elsewhere first.", "r²SCAN+rVV10": 0.14, "CCSD(T) on a cluster": 0.49, "HSE06-D3(BJ)": 0.39, "rev-vdW-DF2": 0.05, "RPBE": 0.17, "ωB97M-V on a cluster": 0.43}, {"member": "Si(110), with one F on each top Si atom; site 1; (*Si)SiF₃; bond to *Si (a back bond)", "note": "Its own record lists a doubt. Earlier steps left its group in a pit, and the value includes the relief of any strain there.", "r²SCAN+rVV10": 0.21, "CCSD(T) on a cluster": 0.55, "HSE06-D3(BJ)": 0.48, "rev-vdW-DF2": 0.13, "RPBE": 0.33, "ωB97M-V on a cluster": 0.5}, {"member": "Si(111), with one F on each top Si atom; site 1; (*Si)SiF₃; bond to *Si (a back bond)", "note": "Its own record lists a doubt. In the surface before the step F74 lies 2.4 Å under Si46, where it may not get directly from the gas. Earlier steps left its group in a pit, and the value includes the relief of any strain there. Its path was found by leading the etchant in along one line, and a free one may react elsewhere first.", "r²SCAN+rVV10": 0.12, "CCSD(T) on a cluster": 0.43, "HSE06-D3(BJ)": 0.35, "rev-vdW-DF2": 0.05, "RPBE": 0.2, "ωB97M-V on a cluster": 0.38}], "agreement": {"margin": 0.03, "all methods but RPBE and ωB97M-V on a cluster and CCSD(T) on a cluster": {"on_each_member's_sign": {"agree": 4, "disagree": 0}, "on_each_pair's_order": {"agree": 2, "disagree": 1, "too_close_to_tell": 3}}, "all methods": {"on_each_member's_sign": {"agree": 4, "disagree": 0}, "on_each_pair's_order": {"agree": 2, "disagree": 2, "too_close_to_tell": 2}}, "HSE06-D3(BJ) against r²SCAN+rVV10": {"on_each_member's_sign": {"agree": 4, "disagree": 0}, "on_each_pair's_order": {"agree": 2, "disagree": 1, "too_close_to_tell": 3}, "mean_difference": 0.223, "mean_absolute_difference_as_percent_of_the_mean_size": 134.8, "mean_absolute_difference_in_changes_between_members_as_percent_of_their_mean_size": 128.1}, "rev-vdW-DF2 against r²SCAN+rVV10": {"on_each_member's_sign": {"agree": 4, "disagree": 0}, "on_each_pair's_order": {"agree": 2, "disagree": 0, "too_close_to_tell": 4}, "mean_difference": -0.0925, "mean_absolute_difference_as_percent_of_the_mean_size": 56.1, "mean_absolute_difference_in_changes_between_members_as_percent_of_their_mean_size": 59.4}, "RPBE against r²SCAN+rVV10": {"on_each_member's_sign": {"agree": 4, "disagree": 0}, "on_each_pair's_order": {"agree": 3, "disagree": 0, "too_close_to_tell": 3}, "mean_difference": 0.065, "mean_absolute_difference_as_percent_of_the_mean_size": 39.4, "mean_absolute_difference_in_changes_between_members_as_percent_of_their_mean_size": 100.0}, "ωB97M-V on a cluster against r²SCAN+rVV10": {"on_each_member's_sign": {"agree": 4, "disagree": 0}, "on_each_pair's_order": {"agree": 2, "disagree": 2, "too_close_to_tell": 2}, "mean_difference": 0.245, "mean_absolute_difference_as_percent_of_the_mean_size": 148.5, "mean_absolute_difference_in_changes_between_members_as_percent_of_their_mean_size": 150.0}, "CCSD(T) on a cluster against r²SCAN+rVV10": {"on_each_member's_sign": {"agree": 3, "disagree": 0}, "on_each_pair's_order": {"agree": 2, "disagree": 0, "too_close_to_tell": 1}, "mean_difference": 0.333, "mean_absolute_difference_as_percent_of_the_mean_size": 212.8, "mean_absolute_difference_in_changes_between_members_as_percent_of_their_mean_size": 44.4}}}, {"quantity": "the largest rise on the whole way from the reactants to the products, any desorption included, in eV", "methods_and_checks": [{"for": ["Ge(100)-(2×1), with one F on each dimer atom; site 1; (*Ge)GeF₃; bond to *Ge (a back bond)", "Ge(111), with one F on each top Ge atom; site 1; (*Ge)GeF₃; bond to *Ge (a back bond)"], "about": "Plane-wave PAW DFT on slabs in the DFT code, with no zero-point terms. A learned potential proposed the structures, r²SCAN+rVV10 converged them, and any other method is a single point on those. For five abstractions of H from silanes and germane by H or Br atoms in the gas, whose measured activation energies are 0.03 to 0.22 eV, r²SCAN+rVV10 and HSE06-D3(BJ) gave no barrier, and CCSD(T) on r²SCAN+rVV10's paths was 67% too low, so all missed our mark. The highest step of one atom's removal didn't predict the measured activation energies of eight whole etches of Si and SiO₂, and missed our mark. Three of those, all by halogens or their atoms, had a stage for which no path to a stable product was found, and the other five were off by 0.8 eV on average (about 80%). RPBE has no dispersion term, so can put a state that dispersion binds, as it does a large adsorbed molecule, far too high. The methods' agreement is therefore also counted without it."}, {"for": ["Ge(110), with one F on each top Ge atom; site 1; (*Ge)GeF₃; bond to *Ge (a back bond)", "Si(100)-(2×1), with one F on each dimer atom; site 1; (*Si)SiF₃; bond to *Si (a back bond)", "Si(110), with one F on each top Si atom; site 1; (*Si)SiF₃; bond to *Si (a back bond)", "Si(111), with one F on each top Si atom; site 1; (*Si)SiF₃; bond to *Si (a back bond)"], "about": "Plane-wave PAW DFT on slabs in the DFT code, with no zero-point terms. A learned potential proposed the structures, r²SCAN+rVV10 converged them, and any other method is a single point on those. For five abstractions of H from silanes and germane by H or Br atoms in the gas, whose measured activation energies are 0.03 to 0.22 eV, r²SCAN+rVV10 and HSE06-D3(BJ) gave no barrier, and CCSD(T) on r²SCAN+rVV10's paths was 67% too low, so all missed our mark. The highest step of one atom's removal didn't predict the measured activation energies of eight whole etches of Si and SiO₂, and missed our mark. Three of those, all by halogens or their atoms, had a stage for which no path to a stable product was found, and the other five were off by 0.8 eV on average (about 80%). RPBE has no dispersion term, so can put a state that dispersion binds, as it does a large adsorbed molecule, far too high. The methods' agreement is therefore also counted without it. A value “on a cluster” is a hybrid's on the slab, corrected to the named method on a cluster that is cut from it, and so isn't independent of that hybrid's."}], "members": [{"member": "Ge(100)-(2×1), with one F on each dimer atom; site 1; (*Ge)GeF₃; bond to *Ge (a back bond)", "note": "No path was found. A search for the etchant's first reaction there has a record of its own. Earlier steps left its group in a pit, and the value includes the relief of any strain there. In r²SCAN+rVV10 a rough line to a product, with no converged saddle, rose by 0.25 eV, before any desorption."}, {"member": "Ge(110), with one F on each top Ge atom; site 1; (*Ge)GeF₃; bond to *Ge (a back bond)", "note": "Its own record lists a doubt. Earlier steps left its group in a pit, and the value includes the relief of any strain there. Its path was found by leading the etchant in along one line, and a free one may react elsewhere first.", "r²SCAN+rVV10": 0.62, "HSE06-D3(BJ)": 0.48, "rev-vdW-DF2": 0.39, "RPBE": 0.28, "ωB97M-V on a cluster": 0.47}, {"member": "Ge(111), with one F on each top Ge atom; site 1; (*Ge)GeF₃; bond to *Ge (a back bond)", "note": "No path was found. A search for the etchant's first reaction there has a record of its own. In the surface before the step F76 lies 2.4 Å under Ge46, where it may not get directly from the gas. Earlier steps left its group in a pit, and the value includes the relief of any strain there. In r²SCAN+rVV10 a rough line to a product, with no converged saddle, rose by 0.11 eV, before any desorption."}, {"member": "Si(100)-(2×1), with one F on each dimer atom; site 1; (*Si)SiF₃; bond to *Si (a back bond)", "note": "Its own record lists a doubt. Earlier steps left its group in a pit, and the value includes the relief of any strain there. Its path was found by leading the etchant in along one line, and a free one may react elsewhere first.", "r²SCAN+rVV10": 0.5, "CCSD(T) on a cluster": 0.49, "HSE06-D3(BJ)": 0.44, "rev-vdW-DF2": 0.37, "RPBE": 0.17, "ωB97M-V on a cluster": 0.43}, {"member": "Si(110), with one F on each top Si atom; site 1; (*Si)SiF₃; bond to *Si (a back bond)", "note": "Its own record lists a doubt. Earlier steps left its group in a pit, and the value includes the relief of any strain there.", "r²SCAN+rVV10": 0.38, "HSE06-D3(BJ)": 0.48, "rev-vdW-DF2": 0.22, "RPBE": 0.33}, {"member": "Si(111), with one F on each top Si atom; site 1; (*Si)SiF₃; bond to *Si (a back bond)", "note": "Its own record lists a doubt. In the surface before the step F74 lies 2.4 Å under Si46, where it may not get directly from the gas. Earlier steps left its group in a pit, and the value includes the relief of any strain there. Its path was found by leading the etchant in along one line, and a free one may react elsewhere first.", "r²SCAN+rVV10": 0.4, "HSE06-D3(BJ)": 0.38, "rev-vdW-DF2": 0.31, "RPBE": 0.2}], "agreement": {"margin": 0.03, "all methods but RPBE and ωB97M-V on a cluster and CCSD(T) on a cluster": {"on_each_member's_sign": {"agree": 4, "disagree": 0}, "on_each_pair's_order": {"agree": 2, "disagree": 2, "too_close_to_tell": 2}}, "all methods": {"on_each_member's_sign": {"agree": 4, "disagree": 0}, "on_each_pair's_order": {"agree": 1, "disagree": 3, "too_close_to_tell": 2}}, "HSE06-D3(BJ) against r²SCAN+rVV10": {"on_each_member's_sign": {"agree": 4, "disagree": 0}, "on_each_pair's_order": {"agree": 3, "disagree": 1, "too_close_to_tell": 2}, "mean_difference": -0.03, "mean_absolute_difference_as_percent_of_the_mean_size": 16.8, "mean_absolute_difference_in_changes_between_members_as_percent_of_their_mean_size": 92.7}, "rev-vdW-DF2 against r²SCAN+rVV10": {"on_each_member's_sign": {"agree": 4, "disagree": 0}, "on_each_pair's_order": {"agree": 4, "disagree": 0, "too_close_to_tell": 2}, "mean_difference": -0.152, "mean_absolute_difference_as_percent_of_the_mean_size": 32.1, "mean_absolute_difference_in_changes_between_members_as_percent_of_their_mean_size": 54.9}, "RPBE against r²SCAN+rVV10": {"on_each_member's_sign": {"agree": 4, "disagree": 0}, "on_each_pair's_order": {"agree": 2, "disagree": 2, "too_close_to_tell": 2}, "mean_difference": -0.23, "mean_absolute_difference_as_percent_of_the_mean_size": 48.4, "mean_absolute_difference_in_changes_between_members_as_percent_of_their_mean_size": 122.0}, "ωB97M-V on a cluster against r²SCAN+rVV10": {"on_each_member's_sign": {"agree": 2, "disagree": 0}, "on_each_pair's_order": {"agree": 1, "disagree": 0}, "mean_difference": -0.11, "mean_absolute_difference_as_percent_of_the_mean_size": 19.6, "mean_absolute_difference_in_changes_between_members_as_percent_of_their_mean_size": 66.7}}}, {"quantity": "the saddle's energy from the gas, in eV", "methods_and_checks": [{"for": ["Ge(100)-(2×1), with one F on each dimer atom; site 1; (*Ge)GeF₃; bond to *Ge (a back bond)", "Ge(111), with one F on each top Ge atom; site 1; (*Ge)GeF₃; bond to *Ge (a back bond)"], "about": "Plane-wave PAW DFT on slabs in the DFT code, with no zero-point terms. A learned potential proposed the structures, r²SCAN+rVV10 converged them, and any other method is a single point on those. For five abstractions of H from silanes and germane by H or Br atoms in the gas, whose measured activation energies are 0.03 to 0.22 eV, r²SCAN+rVV10 and HSE06-D3(BJ) gave no barrier, and CCSD(T) on r²SCAN+rVV10's paths was 67% too low, so all missed our mark. The highest step of one atom's removal didn't predict the measured activation energies of eight whole etches of Si and SiO₂, and missed our mark. Three of those, all by halogens or their atoms, had a stage for which no path to a stable product was found, and the other five were off by 0.8 eV on average (about 80%). RPBE has no dispersion term, so can put a state that dispersion binds, as it does a large adsorbed molecule, far too high. The methods' agreement is therefore also counted without it."}, {"for": ["Ge(110), with one F on each top Ge atom; site 1; (*Ge)GeF₃; bond to *Ge (a back bond)", "Si(100)-(2×1), with one F on each dimer atom; site 1; (*Si)SiF₃; bond to *Si (a back bond)", "Si(110), with one F on each top Si atom; site 1; (*Si)SiF₃; bond to *Si (a back bond)", "Si(111), with one F on each top Si atom; site 1; (*Si)SiF₃; bond to *Si (a back bond)"], "about": "Plane-wave PAW DFT on slabs in the DFT code, with no zero-point terms. A learned potential proposed the structures, r²SCAN+rVV10 converged them, and any other method is a single point on those. For five abstractions of H from silanes and germane by H or Br atoms in the gas, whose measured activation energies are 0.03 to 0.22 eV, r²SCAN+rVV10 and HSE06-D3(BJ) gave no barrier, and CCSD(T) on r²SCAN+rVV10's paths was 67% too low, so all missed our mark. The highest step of one atom's removal didn't predict the measured activation energies of eight whole etches of Si and SiO₂, and missed our mark. Three of those, all by halogens or their atoms, had a stage for which no path to a stable product was found, and the other five were off by 0.8 eV on average (about 80%). RPBE has no dispersion term, so can put a state that dispersion binds, as it does a large adsorbed molecule, far too high. The methods' agreement is therefore also counted without it. A value “on a cluster” is a hybrid's on the slab, corrected to the named method on a cluster that is cut from it, and so isn't independent of that hybrid's."}], "members": [{"member": "Ge(100)-(2×1), with one F on each dimer atom; site 1; (*Ge)GeF₃; bond to *Ge (a back bond)", "note": "No path was found. A search for the etchant's first reaction there has a record of its own. Earlier steps left its group in a pit, and the value includes the relief of any strain there. In r²SCAN+rVV10 a rough line to a product, with no converged saddle, had its top at +0.15 eV."}, {"member": "Ge(110), with one F on each top Ge atom; site 1; (*Ge)GeF₃; bond to *Ge (a back bond)", "note": "Its own record lists a doubt. Earlier steps left its group in a pit, and the value includes the relief of any strain there. Its path was found by leading the etchant in along one line, and a free one may react elsewhere first.", "r²SCAN+rVV10": 0.02, "HSE06-D3(BJ)": 0.2, "rev-vdW-DF2": -0.11, "RPBE": 0.28, "ωB97M-V on a cluster": 0.19}, {"member": "Ge(111), with one F on each top Ge atom; site 1; (*Ge)GeF₃; bond to *Ge (a back bond)", "note": "No path was found. A search for the etchant's first reaction there has a record of its own. In the surface before the step F76 lies 2.4 Å under Ge46, where it may not get directly from the gas. Earlier steps left its group in a pit, and the value includes the relief of any strain there. In r²SCAN+rVV10 a rough line to a product, with no converged saddle, had its top at -0.01 eV."}, {"member": "Si(100)-(2×1), with one F on each dimer atom; site 1; (*Si)SiF₃; bond to *Si (a back bond)", "note": "Its own record lists a doubt. Earlier steps left its group in a pit, and the value includes the relief of any strain there. Its path was found by leading the etchant in along one line, and a free one may react elsewhere first.", "r²SCAN+rVV10": -0.03, "CCSD(T) on a cluster": 0.38, "HSE06-D3(BJ)": 0.26, "rev-vdW-DF2": -0.16, "RPBE": 0.16, "ωB97M-V on a cluster": 0.31}, {"member": "Si(110), with one F on each top Si atom; site 1; (*Si)SiF₃; bond to *Si (a back bond)", "note": "Its own record lists a doubt. Earlier steps left its group in a pit, and the value includes the relief of any strain there.", "r²SCAN+rVV10": 0.07, "CCSD(T) on a cluster": 0.45, "HSE06-D3(BJ)": 0.38, "rev-vdW-DF2": -0.08, "RPBE": 0.31, "ωB97M-V on a cluster": 0.38}, {"member": "Si(111), with one F on each top Si atom; site 1; (*Si)SiF₃; bond to *Si (a back bond)", "note": "Its own record lists a doubt. In the surface before the step F74 lies 2.4 Å under Si46, where it may not get directly from the gas. Earlier steps left its group in a pit, and the value includes the relief of any strain there. Its path was found by leading the etchant in along one line, and a free one may react elsewhere first.", "r²SCAN+rVV10": -0.01, "CCSD(T) on a cluster": 0.37, "HSE06-D3(BJ)": 0.27, "rev-vdW-DF2": -0.12, "RPBE": 0.18, "ωB97M-V on a cluster": 0.3}], "agreement": {"margin": 0.03, "all methods but RPBE and ωB97M-V on a cluster and CCSD(T) on a cluster": {"on_each_member's_sign": {"agree": 0, "disagree": 4}, "on_each_pair's_order": {"agree": 2, "disagree": 1, "too_close_to_tell": 3}}, "all methods": {"on_each_member's_sign": {"agree": 0, "disagree": 4}, "on_each_pair's_order": {"agree": 2, "disagree": 2, "too_close_to_tell": 2}}, "HSE06-D3(BJ) against r²SCAN+rVV10": {"on_each_member's_sign": {"agree": 1, "disagree": 0, "too_close_to_tell": 3}, "on_each_pair's_order": {"agree": 3, "disagree": 1, "too_close_to_tell": 2}, "mean_difference": 0.265, "mean_absolute_difference_as_percent_of_the_mean_size": 815.4, "mean_absolute_difference_in_changes_between_members_as_percent_of_their_mean_size": 121.2}, "rev-vdW-DF2 against r²SCAN+rVV10": {"on_each_member's_sign": {"agree": 0, "disagree": 1, "too_close_to_tell": 3}, "on_each_pair's_order": {"agree": 3, "disagree": 0, "too_close_to_tell": 3}, "mean_difference": -0.13, "mean_absolute_difference_as_percent_of_the_mean_size": 400.0, "mean_absolute_difference_in_changes_between_members_as_percent_of_their_mean_size": 36.4}, "RPBE against r²SCAN+rVV10": {"on_each_member's_sign": {"agree": 1, "disagree": 0, "too_close_to_tell": 3}, "on_each_pair's_order": {"agree": 3, "disagree": 0, "too_close_to_tell": 3}, "mean_difference": 0.22, "mean_absolute_difference_as_percent_of_the_mean_size": 676.9, "mean_absolute_difference_in_changes_between_members_as_percent_of_their_mean_size": 78.8}, "ωB97M-V on a cluster against r²SCAN+rVV10": {"on_each_member's_sign": {"agree": 1, "disagree": 0, "too_close_to_tell": 3}, "on_each_pair's_order": {"agree": 3, "disagree": 1, "too_close_to_tell": 2}, "mean_difference": 0.282, "mean_absolute_difference_as_percent_of_the_mean_size": 869.2, "mean_absolute_difference_in_changes_between_members_as_percent_of_their_mean_size": 154.5}, "CCSD(T) on a cluster against r²SCAN+rVV10": {"on_each_member's_sign": {"agree": 1, "disagree": 0, "too_close_to_tell": 2}, "on_each_pair's_order": {"agree": 2, "disagree": 0, "too_close_to_tell": 1}, "mean_difference": 0.39, "mean_absolute_difference_as_percent_of_the_mean_size": 1063.6, "mean_absolute_difference_in_changes_between_members_as_percent_of_their_mean_size": 30.0}}}, {"quantity": "the reaction energy, in eV", "methods_and_checks": [{"for": ["Ge(100)-(2×1), with one F on each dimer atom; site 1; (*Ge)GeF₃; bond to *Ge (a back bond)", "Ge(111), with one F on each top Ge atom; site 1; (*Ge)GeF₃; bond to *Ge (a back bond)"], "about": "Plane-wave PAW DFT on slabs in the DFT code, with no zero-point terms. A learned potential proposed the structures, r²SCAN+rVV10 converged them, and any other method is a single point on those. For five abstractions of H from silanes and germane by H or Br atoms in the gas, whose measured activation energies are 0.03 to 0.22 eV, r²SCAN+rVV10 and HSE06-D3(BJ) gave no barrier, and CCSD(T) on r²SCAN+rVV10's paths was 67% too low, so all missed our mark. The highest step of one atom's removal didn't predict the measured activation energies of eight whole etches of Si and SiO₂, and missed our mark. Three of those, all by halogens or their atoms, had a stage for which no path to a stable product was found, and the other five were off by 0.8 eV on average (about 80%). RPBE has no dispersion term, so can put a state that dispersion binds, as it does a large adsorbed molecule, far too high. The methods' agreement is therefore also counted without it."}, {"for": ["Ge(110), with one F on each top Ge atom; site 1; (*Ge)GeF₃; bond to *Ge (a back bond)", "Si(100)-(2×1), with one F on each dimer atom; site 1; (*Si)SiF₃; bond to *Si (a back bond)", "Si(110), with one F on each top Si atom; site 1; (*Si)SiF₃; bond to *Si (a back bond)", "Si(111), with one F on each top Si atom; site 1; (*Si)SiF₃; bond to *Si (a back bond)"], "about": "Plane-wave PAW DFT on slabs in the DFT code, with no zero-point terms. A learned potential proposed the structures, r²SCAN+rVV10 converged them, and any other method is a single point on those. For five abstractions of H from silanes and germane by H or Br atoms in the gas, whose measured activation energies are 0.03 to 0.22 eV, r²SCAN+rVV10 and HSE06-D3(BJ) gave no barrier, and CCSD(T) on r²SCAN+rVV10's paths was 67% too low, so all missed our mark. The highest step of one atom's removal didn't predict the measured activation energies of eight whole etches of Si and SiO₂, and missed our mark. Three of those, all by halogens or their atoms, had a stage for which no path to a stable product was found, and the other five were off by 0.8 eV on average (about 80%). RPBE has no dispersion term, so can put a state that dispersion binds, as it does a large adsorbed molecule, far too high. The methods' agreement is therefore also counted without it. A value “on a cluster” is a hybrid's on the slab, corrected to the named method on a cluster that is cut from it, and so isn't independent of that hybrid's."}], "members": [{"member": "Ge(100)-(2×1), with one F on each dimer atom; site 1; (*Ge)GeF₃; bond to *Ge (a back bond)", "note": "Its own record lists a doubt. A search for the etchant's first reaction there has a record of its own. Earlier steps left its group in a pit, and the value includes the relief of any strain there.", "r²SCAN+rVV10": -1.45, "HSE06-D3(BJ)": -1.57, "rev-vdW-DF2": -1.7, "RPBE": -2.6}, {"member": "Ge(110), with one F on each top Ge atom; site 1; (*Ge)GeF₃; bond to *Ge (a back bond)", "note": "Its own record lists a doubt. Earlier steps left its group in a pit, and the value includes the relief of any strain there.", "r²SCAN+rVV10": -1.9, "HSE06-D3(BJ)": -2.15, "rev-vdW-DF2": -2.26, "RPBE": -3.48, "ωB97M-V on a cluster": -2.09}, {"member": "Ge(111), with one F on each top Ge atom; site 1; (*Ge)GeF₃; bond to *Ge (a back bond)", "note": "Its own record lists a doubt. A search for the etchant's first reaction there has a record of its own. In the surface before the step F76 lies 2.4 Å under Ge46, where it may not get directly from the gas. Earlier steps left its group in a pit, and the value includes the relief of any strain there.", "r²SCAN+rVV10": -1.82, "HSE06-D3(BJ)": -1.92, "rev-vdW-DF2": -1.97, "RPBE": -2.78}, {"member": "Si(100)-(2×1), with one F on each dimer atom; site 1; (*Si)SiF₃; bond to *Si (a back bond)", "note": "Its own record lists a doubt. Earlier steps left its group in a pit, and the value includes the relief of any strain there.", "r²SCAN+rVV10": -2.35, "CCSD(T) on a cluster": -2.37, "HSE06-D3(BJ)": -2.35, "rev-vdW-DF2": -2.42, "RPBE": -3.16, "ωB97M-V on a cluster": -2.38}, {"member": "Si(110), with one F on each top Si atom; site 1; (*Si)SiF₃; bond to *Si (a back bond)", "note": "Its own record lists a doubt. Earlier steps left its group in a pit, and the value includes the relief of any strain there.", "r²SCAN+rVV10": -3.28, "HSE06-D3(BJ)": -3.39, "rev-vdW-DF2": -3.44, "RPBE": -4.63}, {"member": "Si(111), with one F on each top Si atom; site 1; (*Si)SiF₃; bond to *Si (a back bond)", "note": "Its own record lists a doubt. In the surface before the step F74 lies 2.4 Å under Si46, where it may not get directly from the gas. Earlier steps left its group in a pit, and the value includes the relief of any strain there.", "r²SCAN+rVV10": -2.79, "CCSD(T) on a cluster": -2.83, "HSE06-D3(BJ)": -2.82, "rev-vdW-DF2": -2.82, "RPBE": -3.52, "ωB97M-V on a cluster": -2.85}], "agreement": {"margin": 0.03, "all methods but RPBE and ωB97M-V on a cluster and CCSD(T) on a cluster": {"on_each_member's_sign": {"agree": 6, "disagree": 0}, "on_each_pair's_order": {"agree": 15, "disagree": 0}}, "all methods": {"on_each_member's_sign": {"agree": 6, "disagree": 0}, "on_each_pair's_order": {"agree": 14, "disagree": 1}}, "HSE06-D3(BJ) against r²SCAN+rVV10": {"on_each_member's_sign": {"agree": 6, "disagree": 0}, "on_each_pair's_order": {"agree": 15, "disagree": 0}, "mean_difference": -0.102, "mean_absolute_difference_as_percent_of_the_mean_size": 4.5, "mean_absolute_difference_in_changes_between_members_as_percent_of_their_mean_size": 12.2}, "rev-vdW-DF2 against r²SCAN+rVV10": {"on_each_member's_sign": {"agree": 6, "disagree": 0}, "on_each_pair's_order": {"agree": 15, "disagree": 0}, "mean_difference": -0.17, "mean_absolute_difference_as_percent_of_the_mean_size": 7.5, "mean_absolute_difference_in_changes_between_members_as_percent_of_their_mean_size": 17.6}, "RPBE against r²SCAN+rVV10": {"on_each_member's_sign": {"agree": 6, "disagree": 0}, "on_each_pair's_order": {"agree": 14, "disagree": 1}, "mean_difference": -1.1, "mean_absolute_difference_as_percent_of_the_mean_size": 48.4, "mean_absolute_difference_in_changes_between_members_as_percent_of_their_mean_size": 48.4}, "ωB97M-V on a cluster against r²SCAN+rVV10": {"on_each_member's_sign": {"agree": 3, "disagree": 0}, "on_each_pair's_order": {"agree": 3, "disagree": 0}, "mean_difference": -0.0933, "mean_absolute_difference_as_percent_of_the_mean_size": 4.0, "mean_absolute_difference_in_changes_between_members_as_percent_of_their_mean_size": 18.0}, "CCSD(T) on a cluster against r²SCAN+rVV10": {"on_each_member's_sign": {"agree": 2, "disagree": 0}, "on_each_pair's_order": {"agree": 1, "disagree": 0}, "mean_difference": -0.03, "mean_absolute_difference_as_percent_of_the_mean_size": 1.2, "mean_absolute_difference_in_changes_between_members_as_percent_of_their_mean_size": 4.5}}}, {"quantity": "the adsorption energy, in eV", "methods_and_checks": ["Plane-wave PAW DFT on slabs in the DFT code, with no zero-point terms. A learned potential proposed the structures, r²SCAN+rVV10 converged them, and any other method is a single point on those. For five abstractions of H from silanes and germane by H or Br atoms in the gas, whose measured activation energies are 0.03 to 0.22 eV, r²SCAN+rVV10 and HSE06-D3(BJ) gave no barrier, and CCSD(T) on r²SCAN+rVV10's paths was 67% too low, so all missed our mark. The highest step of one atom's removal didn't predict the measured activation energies of eight whole etches of Si and SiO₂, and missed our mark. Three of those, all by halogens or their atoms, had a stage for which no path to a stable product was found, and the other five were off by 0.8 eV on average (about 80%). RPBE has no dispersion term, so can put a state that dispersion binds, as it does a large adsorbed molecule, far too high. The methods' agreement is therefore also counted without it. A value “on a cluster” is a hybrid's on the slab, corrected to the named method on a cluster that is cut from it, and so isn't independent of that hybrid's."], "members": [{"member": "Ge(110), with one F on each top Ge atom; site 1; (*Ge)GeF₃; bond to *Ge (a back bond)", "note": "Its own record lists a doubt. Earlier steps left its group in a pit, and the value includes the relief of any strain there.", "r²SCAN+rVV10": -0.17, "HSE06-D3(BJ)": -0.13, "rev-vdW-DF2": -0.17, "RPBE": 0.06, "ωB97M-V on a cluster": -0.13}, {"member": "Si(100)-(2×1), with one F on each dimer atom; site 1; (*Si)SiF₃; bond to *Si (a back bond)", "note": "Its own record lists a doubt. Earlier steps left its group in a pit, and the value includes the relief of any strain there.", "r²SCAN+rVV10": -0.17, "CCSD(T) on a cluster": -0.11, "HSE06-D3(BJ)": -0.12, "rev-vdW-DF2": -0.22, "RPBE": -0.01, "ωB97M-V on a cluster": -0.13}, {"member": "Si(110), with one F on each top Si atom; site 1; (*Si)SiF₃; bond to *Si (a back bond)", "note": "Its own record lists a doubt. Earlier steps left its group in a pit, and the value includes the relief of any strain there.", "r²SCAN+rVV10": -0.14, "CCSD(T) on a cluster": -0.1, "HSE06-D3(BJ)": -0.11, "rev-vdW-DF2": -0.2, "RPBE": -0.02, "ωB97M-V on a cluster": -0.11}, {"member": "Si(111), with one F on each top Si atom; site 1; (*Si)SiF₃; bond to *Si (a back bond)", "note": "Its own record lists a doubt. In the surface before the step F74 lies 2.4 Å under Si46, where it may not get directly from the gas. Earlier steps left its group in a pit, and the value includes the relief of any strain there.", "r²SCAN+rVV10": -0.12, "CCSD(T) on a cluster": -0.06, "HSE06-D3(BJ)": -0.07, "rev-vdW-DF2": -0.17, "RPBE": -0.02, "ωB97M-V on a cluster": -0.08}], "agreement": {"margin": 0.03, "all methods but RPBE and ωB97M-V on a cluster and CCSD(T) on a cluster": {"on_each_member's_sign": {"agree": 4, "disagree": 0}, "on_each_pair's_order": {"agree": 1, "disagree": 0, "too_close_to_tell": 5}}, "all methods": {"on_each_member's_sign": {"agree": 0, "disagree": 1, "too_close_to_tell": 3}, "on_each_pair's_order": {"agree": 0, "disagree": 1, "too_close_to_tell": 5}}, "HSE06-D3(BJ) against r²SCAN+rVV10": {"on_each_member's_sign": {"agree": 4, "disagree": 0}, "on_each_pair's_order": {"agree": 2, "disagree": 0, "too_close_to_tell": 4}, "mean_difference": 0.0425, "mean_absolute_difference_as_percent_of_the_mean_size": 28.3, "mean_absolute_difference_in_changes_between_members_as_percent_of_their_mean_size": 38.9}, "rev-vdW-DF2 against r²SCAN+rVV10": {"on_each_member's_sign": {"agree": 4, "disagree": 0}, "on_each_pair's_order": {"agree": 1, "disagree": 0, "too_close_to_tell": 5}, "mean_difference": -0.04, "mean_absolute_difference_as_percent_of_the_mean_size": 26.7, "mean_absolute_difference_in_changes_between_members_as_percent_of_their_mean_size": 100.0}, "RPBE against r²SCAN+rVV10": {"on_each_member's_sign": {"agree": 0, "disagree": 1, "too_close_to_tell": 3}, "on_each_pair's_order": {"agree": 0, "disagree": 1, "too_close_to_tell": 5}, "mean_difference": 0.152, "mean_absolute_difference_as_percent_of_the_mean_size": 101.7, "mean_absolute_difference_in_changes_between_members_as_percent_of_their_mean_size": 238.9}, "ωB97M-V on a cluster against r²SCAN+rVV10": {"on_each_member's_sign": {"agree": 4, "disagree": 0}, "on_each_pair's_order": {"agree": 2, "disagree": 0, "too_close_to_tell": 4}, "mean_difference": 0.0375, "mean_absolute_difference_as_percent_of_the_mean_size": 25.0, "mean_absolute_difference_in_changes_between_members_as_percent_of_their_mean_size": 16.7}, "CCSD(T) on a cluster against r²SCAN+rVV10": {"on_each_member's_sign": {"agree": 3, "disagree": 0}, "on_each_pair's_order": {"agree": 1, "disagree": 0, "too_close_to_tell": 2}, "mean_difference": 0.0533, "mean_absolute_difference_as_percent_of_the_mean_size": 37.2, "mean_absolute_difference_in_changes_between_members_as_percent_of_their_mean_size": 40.0}}}]}